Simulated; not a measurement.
{"material": "amorphous Al₀.₆La₀.₄O₁.₅ on monolayer MoS₂", "family": "amorphous insulators on monolayer channels", "design": {"channel": "MoS2", "host": "Al", "guest": "La", "share": 0.4, "nitrogen": 0}, "what": "one cell of amorphous Al₀.₆La₀.₄O₁.₅", "formula": "Al25La17O63", "method": "Quenched from the melt with the learned potential PET-MAD, which also gave the vibrations, and relaxed with its cell in r²SCAN (our DFT code). The gap with vibrations is from one snapshot, so its difference from the gap at rest is noisy. A gap is at Γ. It passes over one filled level for every 20 anions, and up to as many empty ones that are spread over fewer than ten atoms. The optical permittivity is from r²SCAN in VASP.", "check_against_measurements": {"summary": "This method failed its check, against 20 barriers for holes by photoemission on MoS₂ and WS₂ of one or more layers. A change of insulator was 1.31 eV off (root mean square), where 0.5 was allowed and predicting no change gives 1.28. The values were 1.0 eV off, and the worst, one each of TiO₂ and ZnO, 2.5 eV. Three changes of channel on silica were 0.95 eV off, against 0.57. Six conduction edges by internal photoemission were from 0.4 eV too low to 1.4 eV too high. These figures are from before hydrogen was tethered to the anions in the melt. The channel's gap, which the barrier for electrons subtracts, is unchecked, as are the density, the permittivity and the bonds.", "properties": {}}, "caveats": ["By our own rule, a cell is partly crystallised if its cations' strongest Bragg peak is over half a perfect crystal's. Glassy ones have 0.15 to 0.4 of it, and some lie between.", "The hybrid's gaps of these glasses can miss those of real films by about 2 eV either way. Silica's is 9.9 eV against a measured 8.9 (Afanas'ev and Stesmans, 2000)."], "quench_ps": 13.8, "partly_crystallised": false, "density_g_cm3": 4.427, "optical_permittivity_zz": 3.256, "gap_ev": {"r2scan": 4.147, "hse06": 5.227, "dielectric_dependent_pbe0": 6.494, "dielectric_dependent_pbe0_with_vibrations": 6.252}, "cations": {"Al": {"anions_around": 4.04, "median_bond_angstrom": 1.766}, "La": {"anions_around": 6.706, "median_bond_angstrom": 2.519}}, "largest_force_left_ev_angstrom": 0.021, "structure_from_learned_potential": {"lattice_angstrom": [[11.494, 0.0, 0.0], [0.0, 11.494, 0.0], [0.0, 0.0, 11.494]], "sites_fractional": [["O", 0.7636, 0.1242, 0.1114], ["La", 0.0395, 0.9985, 0.2221], ["O", 0.217, 0.1978, 0.5085], ["O", 0.2101, 0.0225, 0.6659], ["O", 0.2039, 0.145, 0.1493], ["O", 0.9828, 0.1749, 0.0742], ["Al", 0.8159, 0.5455, 0.9999], ["Al", 0.5627, 0.5602, 0.0014], ["Al", 0.6281, 0.078, 0.5259], ["Al", 0.2089, 0.9558, 0.9389], ["Al", 0.1649, 0.8833, 0.7049], ["Al", 0.8448, 0.2031, 0.4358], ["Al", 0.166, 0.3419, 0.5004], ["O", 0.0793, 0.3493, 0.6313], ["O", 0.3138, 0.7567, 0.2399], ["O", 0.5869, 0.0674, 0.903], ["Al", 0.9855, 0.7343, 0.5944], ["O", 0.5427, 0.6561, 0.887], ["O", 0.6876, 0.832, 0.1201], ["La", 0.1113, 0.6841, 0.1168], ["O", 0.2904, 0.4054, 0.7849], ["O", 0.1975, 0.8944, 0.0815], ["La", 0.6499, 0.2647, 0.993], ["Al", 0.6995, 0.6986, 0.1909], ["O", 0.7119, 0.1335, 0.4148], ["O", 0.8962, 0.1743, 0.5772], ["O", 0.4114, 0.2088, 0.3017], ["O", 0.0892, 0.3818, 0.3744], ["O", 0.3965, 0.0055, 0.2112], ["La", 0.222, 0.2192, 0.7434], ["La", 0.336, 0.4133, 0.9809], ["Al", 0.8935, 0.5558, 0.7665], ["O", 0.4241, 0.1987, 0.0392], ["La", 0.8707, 0.3085, 0.1923], ["O", 0.6745, 0.2126, 0.7404], ["O", 0.0355, 0.7922, 0.2809], ["O", 0.0451, 0.8713, 0.6068], ["O", 0.3623, 0.9758, 0.9231], ["Al", 0.3543, 0.1501, 0.1712], ["O", 0.2805, 0.4378, 0.5302], ["La", 0.1832, 0.5462, 0.7187], ["O", 0.4979, 0.8338, 0.6977], ["La", 0.6143, 0.5639, 0.7235], ["Al", 0.441, 0.6923, 0.1829], ["O", 0.7756, 0.5885, 0.8565], ["La", 0.0619, 0.0588, 0.5167], ["O", 0.8319, 0.4793, 0.6498], ["Al", 0.8754, 0.0834, 0.0127], ["O", 0.8272, 0.3937, 0.0065], ["O", 0.1779, 0.5532, 0.9631], ["Al", 0.5313, 0.2446, 0.6898], ["O", 0.423, 0.1999, 0.793], ["O", 0.5208, 0.3905, 0.6482], ["La", 0.9042, 0.8152, 0.901], ["O", 0.8175, 0.6601, 0.2767], ["O", 0.6909, 0.5889, 0.0813], ["O", 0.8336, 0.1237, 0.8704], ["O", 0.8879, 0.727, 0.4823], ["O", 0.564, 0.9506, 0.4614], ["O", 0.0436, 0.4352, 0.1325], ["Al", 0.7076, 0.0554, 0.7954], ["O", 0.9917, 0.4632, 0.8368], ["O", 0.5635, 0.6911, 0.2807], ["O", 0.0794, 0.6204, 0.5463], ["O", 0.631, 0.7185, 0.5449], ["O", 0.1438, 0.3176, 0.9503], ["Al", 0.533, 0.6727, 0.4345], ["Al", 0.3351, 0.8838, 0.1482], ["Al", 0.0634, 0.448, 0.9758], ["La", 0.4854, 0.391, 0.2749], ["O", 0.1579, 0.0965, 0.9104], ["O", 0.2905, 0.3923, 0.1888], ["Al", 0.1258, 0.1888, 0.0268], ["La", 0.1997, 0.7425, 0.4129], ["O", 0.8427, 0.9194, 0.315], ["Al", 0.8919, 0.7784, 0.3387], ["O", 0.249, 0.7643, 0.6623], ["Al", 0.4201, 0.4728, 0.5675], ["O", 0.9393, 0.9488, 0.0424], ["O", 0.1853, 0.9623, 0.3861], ["O", 0.6428, 0.3348, 0.1767], ["Al", 0.4387, 0.1069, 0.9131], ["La", 0.6788, 0.9914, 0.2473], ["O", 0.5485, 0.4284, 0.9285], ["Al", 0.1555, 0.4373, 0.2457], ["O", 0.5015, 0.5219, 0.4445], ["O", 0.9531, 0.1453, 0.3419], ["O", 0.4536, 0.5582, 0.1115], ["O", 0.4446, 0.8019, 0.0782], ["O", 0.1584, 0.5863, 0.2811], ["O", 0.5067, 0.1609, 0.5638], ["La", 0.5551, 0.8533, 0.918], ["O", 0.9557, 0.6889, 0.7353], ["O", 0.1251, 0.8628, 0.8508], ["O", 0.9346, 0.6396, 0.02], ["Al", 0.6024, 0.8653, 0.5888], ["La", 0.8855, 0.2885, 0.7327], ["Al", 0.3943, 0.7434, 0.6322], ["O", 0.4039, 0.7481, 0.4774], ["O", 0.8303, 0.3492, 0.3925], ["O", 0.7414, 0.9055, 0.8442], ["La", 0.9229, 0.5118, 0.452], ["O", 0.6798, 0.9937, 0.6459], ["O", 0.4133, 0.595, 0.6632], ["La", 0.3634, 0.0635, 0.4344]]}, "structure_after_r2scan": {"lattice_angstrom": [[11.579, -0.129, 0.259], [-0.129, 11.7, 0.069], [0.259, 0.069, 11.205]], "sites_fractional": [["O", 0.7578, 0.1196, 0.1098], ["La", 0.0394, 0.9974, 0.2207], ["O", 0.2138, 0.196, 0.5178], ["O", 0.2263, 0.0114, 0.6571], ["O", 0.1981, 0.1479, 0.1489], ["O", 0.9785, 0.1742, 0.073], ["Al", 0.818, 0.5288, 0.0084], ["Al", 0.5742, 0.5647, 0.9953], ["Al", 0.6281, 0.0844, 0.5153], ["Al", 0.2079, 0.9592, 0.9392], ["Al", 0.1739, 0.8753, 0.7047], ["Al", 0.8558, 0.1966, 0.4438], ["Al", 0.1722, 0.3398, 0.5033], ["O", 0.0887, 0.3486, 0.6428], ["O", 0.3103, 0.7529, 0.2304], ["O", 0.5836, 0.0715, 0.9026], ["Al", 0.9824, 0.7324, 0.606], ["O", 0.5646, 0.6654, 0.8805], ["O", 0.7178, 0.8125, 0.1048], ["La", 0.1101, 0.6888, 0.1087], ["O", 0.2991, 0.4053, 0.7761], ["O", 0.1992, 0.8974, 0.0863], ["La", 0.6442, 0.2651, 0.9932], ["Al", 0.7075, 0.6877, 0.1914], ["O", 0.7244, 0.1338, 0.4046], ["O", 0.8994, 0.1676, 0.5883], ["O", 0.3914, 0.2155, 0.3071], ["O", 0.0953, 0.3814, 0.382], ["O", 0.3867, 0.0115, 0.2184], ["La", 0.2289, 0.2186, 0.7417], ["La", 0.3418, 0.4176, 0.9759], ["Al", 0.895, 0.5574, 0.7729], ["O", 0.4209, 0.2031, 0.0407], ["La", 0.8548, 0.2939, 0.1981], ["O", 0.6762, 0.2172, 0.7369], ["O", 0.0298, 0.7956, 0.2763], ["O", 0.0557, 0.8625, 0.6079], ["O", 0.3604, 0.9829, 0.9229], ["Al", 0.3457, 0.1517, 0.1756], ["O", 0.2936, 0.43, 0.521], ["La", 0.1825, 0.5404, 0.7224], ["O", 0.4831, 0.8424, 0.6854], ["La", 0.6272, 0.563, 0.7129], ["Al", 0.4463, 0.7028, 0.1763], ["O", 0.7709, 0.5664, 0.8656], ["La", 0.0619, 0.0519, 0.528], ["O", 0.8398, 0.4857, 0.6496], ["Al", 0.8741, 0.0857, 0.0075], ["O", 0.8248, 0.3798, 0.0106], ["O", 0.1802, 0.55, 0.9611], ["Al", 0.5379, 0.2498, 0.6852], ["O", 0.4265, 0.2048, 0.7924], ["O", 0.5298, 0.3945, 0.6463], ["La", 0.8634, 0.8076, 0.9312], ["O", 0.8154, 0.6548, 0.2872], ["O", 0.6922, 0.5732, 0.0914], ["O", 0.8318, 0.128, 0.8648], ["O", 0.8927, 0.7271, 0.4895], ["O", 0.5618, 0.9597, 0.4505], ["O", 0.0368, 0.4238, 0.1374], ["Al", 0.7068, 0.0624, 0.7901], ["O", 0.9934, 0.4684, 0.8418], ["O", 0.5668, 0.701, 0.274], ["O", 0.0734, 0.6179, 0.5576], ["O", 0.6263, 0.7304, 0.5372], ["O", 0.1453, 0.3183, 0.9463], ["Al", 0.5331, 0.6746, 0.4297], ["Al", 0.3353, 0.8894, 0.151], ["Al", 0.0657, 0.4443, 0.9797], ["La", 0.4732, 0.3928, 0.2793], ["O", 0.1571, 0.0969, 0.9101], ["O", 0.286, 0.4075, 0.1853], ["Al", 0.123, 0.1915, 0.0263], ["La", 0.1921, 0.7477, 0.4128], ["O", 0.8321, 0.9104, 0.3175], ["Al", 0.8875, 0.7763, 0.3431], ["O", 0.2475, 0.7523, 0.6601], ["Al", 0.4248, 0.4728, 0.5727], ["O", 0.9351, 0.9538, 0.0367], ["O", 0.1818, 0.9595, 0.3867], ["O", 0.6319, 0.3268, 0.1831], ["Al", 0.4382, 0.1118, 0.9142], ["La", 0.6775, 0.9734, 0.2391], ["O", 0.5526, 0.4333, 0.9264], ["Al", 0.1485, 0.441, 0.2451], ["O", 0.5097, 0.5256, 0.4437], ["O", 0.9638, 0.1337, 0.3516], ["O", 0.4556, 0.5739, 0.1008], ["O", 0.4617, 0.8262, 0.0861], ["O", 0.13, 0.5877, 0.2834], ["O", 0.5113, 0.1687, 0.557], ["La", 0.5388, 0.8604, 0.8933], ["O", 0.9381, 0.6982, 0.7512], ["O", 0.1376, 0.8582, 0.8558], ["O", 0.932, 0.627, 0.0293], ["Al", 0.597, 0.8738, 0.5789], ["La", 0.8876, 0.2961, 0.7329], ["Al", 0.3925, 0.7379, 0.6256], ["O", 0.4006, 0.7423, 0.4672], ["O", 0.8469, 0.3425, 0.4033], ["O", 0.7317, 0.9138, 0.8404], ["La", 0.935, 0.5167, 0.4385], ["O", 0.671, 1.0, 0.6397], ["O", 0.42, 0.5958, 0.6645], ["La", 0.3582, 0.063, 0.444]]}, "run_times": ["r²SCAN and HSE06 on the channel in our DFT code, 2 runs (3 to 12 atoms): 8 to 30 s each on 16 vCPUs (AMD EPYC, Intel Xeon).", "melt, quench and vibrations of the glass with PET-MAD, 6 runs (105 atoms): 1,071 to 1,302 s each on 4 vCPUs (Intel Xeon).", "r²SCAN relaxation of the glass in our DFT code, 6 runs (105 atoms): 210 to 512 s each on 16 vCPUs (AMD EPYC, Intel Xeon).", "levels of the glass in our DFT code, once with HSE06 and twice with dielectric-dependent PBE0, 6 runs (105 atoms): 208 to 375 s each on 16 vCPUs (AMD EPYC).", "melt and quench of the film with PET-MAD, 16 runs (132 atoms): 715 to 2,757 s each on 4 vCPUs (AMD EPYC, Intel Xeon).", "relaxation of the sheet on the film with PET-MAD and D3, 16 runs (168 atoms): 293 to 1,116 s each on 4 vCPUs (AMD EPYC, Intel Xeon).", "r²SCAN+rVV10 relaxation of the stack in our DFT code, 16 runs (168 atoms): 71 to 252 s each on 16 vCPUs (AMD EPYC, Intel Xeon)."]}